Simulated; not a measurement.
{"formula": "CaFe4(PO4)4", "space_group": "P1", "property": "magnetic ordering temperature, exchange couplings and magnons", "method": {"name": "r²SCAN+U (U = 2.5 eV on Fe) fit to collinear orders' energies, with a classical Monte Carlo", "program": "The DFT code and UppASD 6.0.2", "known_error": "On oxides and fluorides with a U it was mostly too low, and came within a quarter of the measured ordering temperature for 7 of 9 in our first test but only 1 of 11 in a second, where it gave 0.1 to 2 times the measured one, and it was far too high for a ferromagnetic iodide."}, "notes": ["These values belong to the calculated collinear order, which may well not be the real one, and another order would have others.", "The couplings are from the energies of collinear orders, with the relaxed crystal held. 65 runs were made, in cells of up to 50 atoms. The k-meshes have 16 to 32 points.", "The model leaves out anisotropy, which can hold a collinear order against a small gain.", "The Curie–Weiss temperature is much rougher than an ordering temperature, and can have the wrong sign where couplings compete.", "A coupling's neighbours are the number of such pairs that an atom of its first site has, on average.", "With a U the couplings and magnons may still be too strong. Classical spins order too low, which can hide that in the temperature.", "An element's sites are numbered as they come in the structure.", "The remaining notes are on the crystal's structure and ground state.", "In our tests on oxides, the gap in r²SCAN with a U missed measured ones by 0.5 eV on average, and was about as often too wide as too narrow.", "r²SCAN+U can choose the wrong magnetic order, or give one to a crystal that really has none."], "caution": "Some of these results are doubtful; see the notes after them.", "values": {"curie_temperature_K": null, "mean_field_temperature_K": null, "curie_weiss_temperature_K": -63, "model_keeps_the_order": false, "magnon_bandwidth_meV": null, "mean_spins_with_what_they_induce_μB": {"Fe1": 4.0, "Fe2": 5.0, "Fe3": 4.0, "Fe4": 5.0}, "chief_couplings": [{"pair": "Fe1–Fe3", "distance_Å": 3.86, "neighbours": 1, "spins": "opposed", "J_meV": -0.54}, {"pair": "Fe1–Fe3", "distance_Å": 4.18, "neighbours": 1, "spins": "opposed", "J_meV": 0.14}, {"pair": "Fe1–Fe3", "distance_Å": 5.36, "neighbours": 1, "spins": "opposed", "J_meV": -0.01}, {"pair": "Fe1–Fe3", "distance_Å": 6.82, "neighbours": 1, "spins": "opposed", "J_meV": -0.01}, {"pair": "Fe2–Fe4", "distance_Å": 4.53, "neighbours": 1, "spins": "opposed", "J_meV": -7.25}, {"pair": "Fe2–Fe4", "distance_Å": 4.6, "neighbours": 1, "spins": "opposed", "J_meV": -0.03}, {"pair": "Fe2–Fe4", "distance_Å": 4.66, "neighbours": 1, "spins": "opposed", "J_meV": -6.75}, {"pair": "Fe2–Fe3", "distance_Å": 4.68, "neighbours": 1, "spins": "parallel", "J_meV": 0.18}, {"pair": "Fe2–Fe3", "distance_Å": 4.68, "neighbours": 1, "spins": "parallel", "J_meV": 0.04}, {"pair": "Fe2–Fe3", "distance_Å": 5.55, "neighbours": 1, "spins": "parallel", "J_meV": -1.04}, {"pair": "Fe2–Fe3", "distance_Å": 6.06, "neighbours": 1, "spins": "parallel", "J_meV": -0.16}, {"pair": "Fe1–Fe4", "distance_Å": 4.8, "neighbours": 1, "spins": "parallel", "J_meV": 0.17}, {"pair": "Fe1–Fe4", "distance_Å": 5.16, "neighbours": 1, "spins": "parallel", "J_meV": -0.1}, {"pair": "Fe1–Fe4", "distance_Å": 5.32, "neighbours": 1, "spins": "parallel", "J_meV": -0.19}, {"pair": "Fe1–Fe4", "distance_Å": 5.55, "neighbours": 1, "spins": "parallel", "J_meV": -0.51}, {"pair": "Fe1–Fe1", "distance_Å": 5.37, "neighbours": 2, "spins": "parallel", "J_meV": -0.34}, {"pair": "Fe2–Fe2", "distance_Å": 5.37, "neighbours": 2, "spins": "parallel", "J_meV": -2.47}, {"pair": "Fe3–Fe3", "distance_Å": 5.37, "neighbours": 2, "spins": "parallel", "J_meV": -0.45}, {"pair": "Fe4–Fe4", "distance_Å": 5.37, "neighbours": 2, "spins": "parallel", "J_meV": -2.33}, {"pair": "Fe1–Fe2", "distance_Å": 5.87, "neighbours": 1, "spins": "opposed", "J_meV": -1.34}, {"pair": "Fe1–Fe2", "distance_Å": 6.05, "neighbours": 1, "spins": "opposed", "J_meV": -1.78}, {"pair": "Fe1–Fe2", "distance_Å": 6.7, "neighbours": 1, "spins": "opposed", "J_meV": -0.01}, {"pair": "Fe1–Fe2", "distance_Å": 7.2, "neighbours": 1, "spins": "opposed", "J_meV": -0.01}, {"pair": "Fe1–Fe2", "distance_Å": 7.51, "neighbours": 1, "spins": "opposed", "J_meV": -0.01}, {"pair": "Fe3–Fe4", "distance_Å": 6.06, "neighbours": 1, "spins": "opposed", "J_meV": -2.36}, {"pair": "Fe3–Fe4", "distance_Å": 6.1, "neighbours": 1, "spins": "opposed", "J_meV": -1.82}, {"pair": "Fe3–Fe4", "distance_Å": 7.07, "neighbours": 1, "spins": "opposed", "J_meV": 0.01}, {"pair": "Fe3–Fe4", "distance_Å": 7.12, "neighbours": 1, "spins": "opposed", "J_meV": -0.03}]}, "structure": {"cell": {"a": 5.371, "b": 8.454, "c": 8.719, "alpha": 93.58, "beta": 93.69, "gamma": 102.96}, "sites": [["Ca", "1a", -0.0028, -0.0014, -0.0012], ["Fe", "1a", 0.2941, 0.6834, 0.0133], ["Fe", "1a", 0.3868, 0.2424, 0.497], ["Fe", "1a", 0.7109, 0.3216, 0.0139], ["Fe", "1a", 0.7504, 0.7916, 0.5145], ["P", "1a", 0.1968, 0.3246, 0.1717], ["P", "1a", 0.2509, 0.8535, 0.3388], ["P", "1a", 0.7429, 0.6702, 0.8386], ["P", "1a", 0.8866, 0.18, 0.6745], ["O", "1a", 0.031, 0.7497, 0.8577], ["O", "1a", 0.1701, 0.2553, 0.6548], ["O", "1a", 0.1763, 0.8473, 0.1658], ["O", "1a", 0.1625, 0.4778, 0.0969], ["O", "1a", 0.3031, 0.0296, 0.4086], ["O", "1a", 0.3275, 0.3697, 0.336], ["O", "1a", 0.3538, 0.2271, 0.0761], ["O", "1a", 0.4916, 0.7844, 0.3579], ["O", "1a", 0.7208, 0.2765, 0.5876], ["O", "1a", 0.6133, 0.7931, 0.9272], ["O", "1a", 0.6461, 0.6501, 0.6661], ["O", "1a", 0.666, 0.508, 0.9074], ["O", "1a", 0.8235, 1.0008, 0.6101], ["O", "1a", 0.8449, 0.1817, 0.846], ["O", "1a", 0.9245, 0.213, 0.1683], ["O", "1a", 1.0344, 0.7493, 0.4205]], "relaxed_in": "r²SCAN+U (U = 2.5 eV on Fe)", "starting_structure": "a calculated one from the Materials Project"}, "ground_state": {"method": "r²SCAN+U", "program": "dft", "energy_above_hull_meV_per_atom": 74, "magnetic_order": "ferrimagnetic"}, "notes_on_the_results": {"notes": ["They are fitted to E = −Σ J e·e over pairs of unit vectors, so a positive J favours parallel spins. There are 35 couplings, out to 7.8 Å, which take in those of longer bonds. Of the couplings, 7 are too small to tell from none, and taken as none. The fit has no separate term for one bond within that reach, at 7.73 Å, so its coupling is either missing or taken in by others. The fit misses the energies by 0.00 meV per spin, where those energies span 11 meV per spin. One of the orders lies 0.35 meV per spin below the calculated order.", "All of one atom's couplings add up to: Fe1 +2.26, Fe2 +11.3, Fe3 +2.73, Fe4 +12.9 meV. In such a sum each counts as positive where it favours this order. In the model, parallel spins lie 11 meV per spin above this order, with the structure held.", "Cooled in UppASD, the model ends in a spiral or canted state, 0.79 meV per spin below this order. That gain is 17.8% of the cooled state's energy. In that state the Fe2–Fe4 pairs at 4.53 Å that are opposed in this order have a mean cosine of −0.53, and the Fe2–Fe2 pairs at 5.37 Å that are parallel in this order have a mean cosine of −0.31.", "In a classical Monte Carlo (UppASD) the cooled state orders at 13 K, against 44 K in mean field. Since that state isn't the collinear order that was calculated, neither of its temperatures is given as a value.", "With the same couplings, quantum spins that all had one S would have mean-field and Curie–Weiss temperatures (S + 1)/S times as large as these classical ones. But the model's moments differ in size, and if the real spins do too, no such factor holds.", "The remaining notes are on the crystal's structure and ground state.", "The crystal's relaxation moved far from the starting structure.", "Its opposed Fe moments are equal, as in an antiferromagnet, and it counts as ferrimagnetic only because no symmetry relates their sites."]}, "run_times": {"this_property": ["r²SCAN+U single point, 65 runs (spin-polarised): from 20 s (25 atoms, 32 k-points) to 2.7 min (50 atoms, 18 k-points) on 16 vCPUs (Intel Xeon), summing to 63 min.", "UppASD, classical Heisenberg Monte Carlo temperature scan with the model's ground state (4 spins and 28 couplings per cell, supercells of some thousands of spins): 41 s on 16 vCPUs (AMD EPYC).", "Together these used 17 vCPU-hours."]}}